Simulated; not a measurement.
{"formula": "Sr2LaBiO6", "space_group": "C2/m", "property": "electric field gradients and quadrupole couplings", "method": {"name": "r²SCAN", "program": "dft", "known_error": "In our tests on 74 crystals, 83 quadrupole couplings of various elements lay typically 10% from the measured ones, and within 25% four times in five, though small ones can be far off."}, "notes": ["The gradients are for atoms at rest. Vzz is the tensor's principal value of largest size. A coupling is the size of eQVzz/h, for the isotope's tabulated quadrupole moment Q (Stone, IAEA, INDC(NDS)-0833, 2021, and for Bi arXiv:2503.19488). A site's number counts its element's sites in the structure's order. The gradients are calculated with harder PAW data than usual, which can change the gradients at elements other than Bi by about a tenth.", "Spin–orbit coupling is left out, which can move the gradients at and beside Bi. In our tests it moved some heavy elements' by next to nothing, and Bi's in Bi₂Se₃ by over half.", "The remaining notes are on the crystal's structure and ground state.", "The gap in r²SCAN is typically 20 to 30% too narrow, by our tests."], "caution": "The crystal's structure or ground state is in some doubt; see the notes after the results.", "structure": {"cell": {"a": 10.412, "b": 6.103, "c": 6.107, "beta": 124.15}, "sites": [["Sr", "4i", 0.246, 0, 0.7223], ["La", "2a", 0, 0, 0], ["Bi", "2d", 0, 0.5, 0.5], ["O", "4i", 0.2699, 0, 0.1567], ["O", "8j", 0.0656, 0.2598, 0.3337]], "relaxed_in": "r²SCAN", "starting_structure": "a guess, made by putting other elements into a known structure and scaling its cell"}, "values": {"sites": {"Sr": {"Vzz_1e21_V_per_m2": -5.53, "asymmetry": 0.72, "isotope": "87Sr", "quadrupole_coupling_size_MHz": 40.8, "highest_NQR_line_MHz": 6.5}, "La": {"Vzz_1e21_V_per_m2": -7.65, "asymmetry": 0.16, "isotope": "139La", "quadrupole_coupling_size_MHz": 38.1, "highest_NQR_line_MHz": 8.14}, "Bi": {"Vzz_1e21_V_per_m2": -3.39, "asymmetry": 0.25, "Vzz_axis": "along a", "isotope": "209Bi", "quadrupole_coupling_size_MHz": 34.6, "highest_NQR_line_MHz": 5.74}, "O1": {"Vzz_1e21_V_per_m2": 8.66, "asymmetry": 0.26, "isotope": "17O", "quadrupole_coupling_size_MHz": 5.36, "highest_NQR_line_MHz": 1.59}, "O2": {"Vzz_1e21_V_per_m2": 7.75, "asymmetry": 0.24, "isotope": "17O", "quadrupole_coupling_size_MHz": 4.8, "highest_NQR_line_MHz": 1.42}}}, "ground_state": {"method": "r²SCAN", "program": "dft", "energy_above_hull_meV_per_atom": 21, "magnetic_order": "none"}, "notes_on_the_results": {"notes": ["By Löwdin's projections, Bi's p orbital along the axis of Vzz holds 0.57 electrons, and the two across it 0.57 each on average. These counts move charge from anions to cations, so they compare only between sites with like neighbours, and to about 0.03 electron. In our tests an imbalance of under 0.2 electron followed the gradient poorly.", "The remaining notes are on the crystal's structure and ground state.", "The crystal lies 21 meV per atom above another structure of this formula, one from the Materials Project in space group P2_1/c."]}, "run_times": {"this_property": ["r²SCAN single point with electric field gradients (10 atoms, 6×6×6 k-mesh, 800 eV cutoff): 50 s on 4 vCPUs (Intel Xeon).", "r²SCAN single point (10 atoms, 6×6×6 k-mesh): 17 s on 4 vCPUs (Intel Xeon).", "Together these used 4.5 vCPU-minutes."]}}